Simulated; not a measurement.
{"formula": "CrTiO4", "space_group": "P2/c", "property": "band gap", "method": {"name": "HSE06, without phonons or spin–orbit coupling", "program": "dft", "known_error": "In our tests on 44 magnetic insulators of 3d metals, HSE06 missed the measured gap, mostly an edge of absorption, by 0.7 eV on average, and was usually too wide."}, "notes": ["The least direct gap is taken within one spin.", "HSE06's band edges were sought on its k-mesh, at points where the ground state's bands lie at or near their edges, and where its own levels pointed to a narrower gap. So a place that symmetry doesn't fix is usually taken from those bands, and is only rough.", "HSE06 can hold up moments and open a false gap in a compound that is really a metal, as many with one d electron or a mixed valence are.", "Coordinates of k are in the reciprocal axes of the conventional cell.", "The remaining notes are on the crystal's structure and ground state.", "r²SCAN+U can choose the wrong magnetic order, or give one to a crystal that really has none."], "values": {"band_gap_eV": 1.59, "gap_type": "indirect", "valence_top_at": "zone-boundary point k = (0, 0.5, 0)", "conduction_bottom_at": "near k = (0.07, 0, 0.1)", "least_direct_gap_eV": 1.76, "least_direct_gap_at": "Γ", "sizes_of_the_largest_moments_within_atomic_spheres_μB": {"Cr": 1.71}}, "structure": {"cell": {"a": 4.447, "b": 5.384, "c": 4.93, "beta": 91.93}, "sites": [["Cr", "2e", 0, 0.1534, 0.25], ["Ti", "2f", 0.5, 0.6695, 0.25], ["O", "4g", 0.2252, 0.1177, 0.9196], ["O", "4g", 0.2679, 0.3764, 0.4094]], "relaxed_in": "r²SCAN+U (U = 1 eV on Cr and 1.4 eV on Ti)", "starting_structure": "a calculated one from the Alexandria database"}, "ground_state": {"method": "r²SCAN+U", "program": "dft", "energy_above_hull_meV_per_atom": 67, "band_gap_eV": 0.2, "magnetic_order": "ferromagnetic"}, "notes_on_the_results": {"notes": ["Both edges belong to the majority spin.", "The remaining notes are on the crystal's structure and ground state.", "Another structure of this formula, one from Alexandria in space group P2_1/c, lies 17 meV per atom below the crystal."]}, "run_times": {"this_property": ["HSE06 single point with band energies, 2 runs (12 atoms, 60 k-points, spin-polarised): 34 s (bands at 12 k-points) and 40 s (bands at 5 k-points) on 16 vCPUs (AMD EPYC)."]}}